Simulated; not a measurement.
{"formula": "Pd8PtSb2", "space_group": "C2/m", "property": "optical response and colour of a metal", "method": {"name": "r²SCAN", "program": "dft", "known_error": "In our tests on 21 metals, its reflectance near 633 nm missed the measured one by 4 percentage points in the median, but by 19 to 28 in copper, TiN and AuAl₂, and in an earlier test by 38 in VN."}, "notes": ["The spectrum is that of independent particles, without local fields or spin–orbit coupling. The free electrons' damping isn't calculated, but taken as 0.1 eV. The transitions between bands are smeared by 0.1 eV, and their lifetimes, which would smooth peaks and dips, are left out.", "A reflectance is a flat surface's at normal incidence, and the colour is that of its mirror reflection in daylight. They and ε are means over polarisations. The film is free-standing and has that mean ε, and the sunlight is AM1.5G. The sphere is far smaller than the wavelength, and a value for a range is a mean over photon energy.", "The lowest plasmon is taken as the first energy at which ε₁ rises through zero with an ε₂ under 2, or under 5 if that zero is sharp."], "structure": {"cell": {"a": 14.429, "b": 4.072, "c": 6.487, "beta": 110.96}, "sites": [["Pd", "4i", 0.0911, 0, 0.4532], ["Pd", "4i", 0.1732, 0, 0.9196], ["Pd", "4i", 0.348, 0, 0.7832], ["Pd", "4i", 0.4639, 0, 0.256], ["Pt", "2a", 0, 0, 0], ["Sb", "4i", 0.2958, 0, 0.3314]], "relaxed_in": "r²SCAN", "starting_structure": "a calculated one from the Alexandria database"}, "values": {"unscreened_plasma_energy_of_free_electrons_eV": 3.87, "least_unscreened_plasma_energy_over_polarisations_eV": 3.4, "polarisation_of_plasmon_and_onset": "in the direction in which the crystal conducts best", "lowest_plasmon_eV": null, "interband_onset_eV": null, "reflectance_percent": {"450 nm": 56, "550 nm": 58, "633 nm": 61, "650 nm": 62}, "permittivity_at_633_nm": {"ε1": -7.2, "ε2": 19}, "interband_ε2": {"0.5 eV": 101, "0.75 eV": 63, "1 eV": 42, "1.25 eV": 32, "1.5 eV": 25, "2 eV": 18, "3 eV": 12, "5 eV": 5.7}, "plasmonic_quality_−ε1/ε2_at_633_nm": 0.38, "colour_CIELAB": {"L*": 81, "a*": 2, "b*": 2, "C*": 3}, "sunlight_absorbed_by_an_opaque_piece_percent": 35, "daylight_through_a_10_nm_film_percent": 25, "width_of_hyperbolic_range_eV": 0.0, "absorption_of_a_small_sphere_in_water_um2_per_um3": {"400 to 700 nm": 17, "700 to 1350 nm": 4.5}, "mean_interband_ε2_from_800_to_2500_nm": 48}, "ground_state": {"method": "r²SCAN", "program": "dft", "energy_above_hull_meV_per_atom": 52, "magnetic_order": "none"}, "notes_on_the_results": {"notes": ["The free electrons' plasma energy is 3.87 eV (4.1 at 42° from a, 4.1 along b and 3.4 at 21° from c). The plasmon is given for light polarised in the direction in which the crystal conducts best. That polarisation's ε₁ first rises through zero at 7.64 eV, but with an ε₂ of 3.7 that is too damped to count as a plasmon. With such a loss a zero counts only if its width is under a fifth of its energy, and this one's width is more than that energy. That polarisation has no plasmon up to 24 eV.", "For light polarised in the direction in which the crystal conducts best, the ε₂ of the transitions between bands is already over 1 at 0.3 eV, the lowest energy that is looked at, so no onset is given.", "At 633 nm, depending on the polarisation, the reflectance runs from 58 to 65%, a contrast of 7 points.", "The absorption of a small sphere of it in water has no strong, clear peak between 0.5 and 5 eV, but rises to 74 μm² per μm³ by 5 eV. The sphere's plasmon needs ε₁ near −3.5 and a small ε₂.", "From 5.24 eV to 5.62 eV, ε₁ is negative for one polarisation and positive for another, and that is the widest of several such stretches. But to count as hyperbolic it has to be larger in size than ε₂ in both, and no such range is 0.05 eV wide. Within that stretch it comes nearest at 5.49 eV, where ε is −0.20 + 5.3i at 38° from a and 0.23 + 6.0i at 17° from c.", "The remaining notes are on the crystal's structure and ground state.", "Another structure of this formula, one from Alexandria in space group Immm, lies 31 meV per atom below the crystal."]}, "run_times": {"this_property": ["r²SCAN single point with independent-particle optics (11 atoms, 384 k-points, 197 bands, k·p interpolation between the k-points): 2.5 min on 16 vCPUs (Intel Xeon)."]}}